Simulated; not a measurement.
{"formula": "TiW3Fe8", "space_group": "P3m1", "property": "Bader charges", "method": {"name": "r²SCAN, with Bader's analysis of the density", "program": "our DFT code", "known_error": "In our tests on over 100 crystals, our DFT code's and VASP's mean charges of an element differed by 0.01 e in the median, and by about 0.3 e at most, in perchlorates, where our DFT code's match a calculation with all the electrons."}, "notes": ["Sites are numbered by element in the order of the structure's list, and are given only where an element's atoms differ by 0.05 e or more.", "A Bader charge is not an oxidation state: in a salt it's usually smaller, and in an alloy it also counts how the atoms share the space.", "Our own script averages the atoms' charges, and gives any maximum of the density on a bond between two like atoms of a non-metal or metalloid to those atoms.", "Electrons between the atoms, as in an electride, count as an atom's unless the density has a maximum there.", "The values leave out spin–orbit coupling.", "The remaining notes are on the crystal's structure and ground state.", "r²SCAN puts the magnetic metals Cr, Fe and Co too low in energy beside many of their compounds, so one that has been made can seem unstable, most of all where that element is among its competing phases.", "r²SCAN can give a metal moments that are too large, or that the real one lacks, and can choose the wrong order."], "structure": {"cell": {"a": 4.795, "c": 7.812}, "sites": [["Ti", "1a", 0, 0, 0], ["W", "1a", 0, 0, 0.3854], ["W", "1b", "1/3", "2/3", 0.4985], ["W", "1b", "1/3", "2/3", 0.8729], ["Fe", "1c", "2/3", "1/3", 0.4378], ["Fe", "1c", "2/3", "1/3", 0.9375], ["Fe", "3d", 0.4971, 0.5029, 0.1878], ["Fe", "3d", 0.8362, 0.1638, 0.6891]], "relaxed_in": "r²SCAN", "starting_structure": "a calculated one from the Alexandria database"}, "values": {"mean_charges_e": {"Ti": 1.43, "W": 0.1, "Fe": -0.22}, "charges_of_unlike_sites_e": {"W1": 0.13, "W2": 0.22, "W3": -0.05, "Fe1": -0.11, "Fe2": -0.32, "Fe3": -0.26, "Fe4": -0.17}, "mean_basin_volumes_Å3": {"Ti": 9.8, "W": 17.1, "Fe": 11.8}}, "ground_state": {"method": "r²SCAN", "program": "our DFT code", "energy_above_hull_meV_per_atom": 132, "magnetic_order": "ferromagnetic"}, "run_times": {"this_property": ["Our DFT code, r²SCAN single point with Bader charges (12 atoms, 864 k-points, spin-polarised): 84 s on 16 vCPUs (AMD EPYC)."]}}